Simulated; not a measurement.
{"formula": "VPd3Au12", "space_group": "P4/mmm", "property": "Mössbauer parameters", "of": {"nucleus": "197Au"}, "method": {"name": "r²SCAN", "program": "dft", "known_error": "Those of linear gold(I) were 11 to 38% too small, and those of square-planar gold(III) up to 1.9 mm/s off, most of all where the measured one is near zero. These runs use the DFT code's usual PAW data, as the ground state did."}, "notes": ["The hyperfine field rests on the calculated magnetic order, leaves out its orbital and dipolar parts, which can be as large, and isn't given as a value. It has hardly been tested at this nucleus, and may be several times off.", "Spin–orbit coupling is left out, which can move the gradients at and beside Au. In our tests it moved some heavy elements' by next to nothing, and Bi's in Bi₂Se₃ by over half.", "The gradients are those of the magnetic state, whose order, uneven filling of the orbitals or slight distortion can give a site a gradient or an asymmetry that the structure's symmetry forbids.", "The remaining notes are on the crystal's structure and ground state.", "r²SCAN can give a metal moments that are too large, or that the real one lacks, and can choose the wrong order."], "caution": "Some of these results are doubtful; see the notes after them.", "values": {"sites": {"Au1": {"isomer_shift_mm_per_s": null, "quadrupole_splitting_mm_per_s": -0.45, "Vzz_1e21_V_per_m2": -4.21, "asymmetry": 0, "Vzz_axis": "along c", "contact_hyperfine_field_T": null}, "Au2": {"isomer_shift_mm_per_s": null, "quadrupole_splitting_mm_per_s": 0.35, "Vzz_1e21_V_per_m2": 3.34, "asymmetry": 0, "Vzz_axis": "along c", "contact_hyperfine_field_T": null}, "Au3": {"isomer_shift_mm_per_s": null, "quadrupole_splitting_mm_per_s": 0.38, "Vzz_1e21_V_per_m2": 3.57, "asymmetry": 0, "Vzz_axis": "along c", "contact_hyperfine_field_T": null}, "Au4": {"isomer_shift_mm_per_s": null, "quadrupole_splitting_mm_per_s": 0.23, "Vzz_1e21_V_per_m2": 2.12, "asymmetry": 0.15, "Vzz_axis": "at right angles to c", "contact_hyperfine_field_T": null}, "Au5": {"isomer_shift_mm_per_s": null, "quadrupole_splitting_mm_per_s": 0.29, "Vzz_1e21_V_per_m2": 2.72, "asymmetry": 0.17, "Vzz_axis": "at right angles to c", "contact_hyperfine_field_T": null}}}, "structure": {"cell": {"a": 4.085, "c": 16.179}, "sites": [["V", "1a", 0, 0, 0], ["Pd", "1b", 0, 0, 0.5], ["Pd", "2g", 0, 0, 0.2506], ["Au", "1c", 0.5, 0.5, 0], ["Au", "1d", 0.5, 0.5, 0.5], ["Au", "2h", 0.5, 0.5, 0.2508], ["Au", "4i", 0, 0.5, 0.1245], ["Au", "4i", 0, 0.5, 0.3754]], "relaxed_in": "r²SCAN", "starting_structure": "a calculated one from the Alexandria database"}, "ground_state": {"method": "r²SCAN", "program": "dft", "energy_above_hull_meV_per_atom": 28, "magnetic_order": "antiferromagnetic"}, "notes_on_the_results": {"notes": ["The parameters are for atoms at rest. Velocities are for the γ ray of 77.3 keV. The splitting has the sign of eQVzz, for the ground level's tabulated quadrupole moment Q of +547 mb (Stone, IAEA, INDC(NDS)-0833, 2021). A site's number counts its element's sites in the structure's order.", "At Au1 the isomer shift comes out as +1.18 mm/s.", "At Au1, a coarser mesh of k-points changes the quadrupole splitting by 0.04 mm/s.", "At Au1 the calculation gives a contact hyperfine field of zero.", "At Au2 the isomer shift comes out as −0.44 mm/s.", "At Au2 the calculation gives a contact hyperfine field of zero.", "At Au3 the isomer shift comes out as −0.33 mm/s.", "At Au3 the calculation gives a contact hyperfine field of zero.", "At Au4 the isomer shift comes out as +0.79 mm/s.", "At Au4, a coarser mesh of k-points changes the quadrupole splitting by 0.01 mm/s.", "At Au4 the calculation gives a contact hyperfine field of zero.", "At Au5 the isomer shift comes out as −0.33 mm/s.", "At Au5, a coarser mesh of k-points changes the quadrupole splitting by 0.02 mm/s.", "At Au5 the calculation gives a contact hyperfine field of zero.", "By Löwdin's projections in the DFT code, Au1's d orbitals hold 9.71 electrons, and dxy + dx²−y² − (dxz + dyz)/2 − dz² is −0.01, with z along the axis of Vzz; Au2's d orbitals hold 9.75 electrons, and dxy + dx²−y² − (dxz + dyz)/2 − dz² is +0.01, with z along the axis of Vzz; Au3's d orbitals hold 9.75 electrons, and dxy + dx²−y² − (dxz + dyz)/2 − dz² is +0.01, with z along the axis of Vzz. These counts move charge from anions to cations, so they compare only between sites with like neighbours, and to about 0.03 electron. A positive imbalance makes Vzz more positive, but uneven p orbitals, which aren't counted, often outweigh it.", "The isomer shift is against a source in Pt, from the density at the nucleus by a straight line that is fitted to the measured shifts of 12 sites. It misses those by nearly a fifth of their range, so the shift isn't given as a value."]}, "run_times": {"this_property": ["r²SCAN single point with electric field gradients (32 atoms, 196 k-points, spin-polarised): 4.2 min on 16 vCPUs (Intel Xeon).", "r²SCAN single point with electric field gradients on a coarser k-mesh as a check (32 atoms, 100 k-points, spin-polarised): 99 s on 16 vCPUs (Intel Xeon).", "r²SCAN single point (32 atoms, 294 k-points, spin-polarised): 6.0 min on 16 vCPUs (Intel Xeon).", "Together these used 3.2 vCPU-hours."]}}